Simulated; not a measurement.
{"formula": "GeAsSe", "space_group": "Pnna", "property": "a dopant's or impurity's charge states, levels and formation energy", "of": {"defect": "B on Se's site"}, "series": ["Guests on Se's site in GeAsSe (Pnna)", "B on Se's site in different crystals"], "results": {"r²SCAN+rVV10": {"method": {"name": "r²SCAN+rVV10 supercell at one k-point, searched from several starting structures in PBEsol, corrected for its size, and set against HSE06's band edges, with the energies of the states that are stable or nearly so from a larger supercell of 96 atoms", "program": "VASP 6.6.1 for the supercells and the alignment of the band edges, and our DFT code for the host's permittivities, gap in HSE06 and competing phases, with our own scripts for the search, the relaxations and the size correction", "known_error": "As it's run here, against 16 measured levels of s and p elements on a site (12 in Si or Ge), this method was 0.09 eV off on average, or 7% of the gap (34% at worst), where guessing mid-gap is 31% off. That passed our mark. It gave no value for 2 more. The tests of the method as it's run here weren't blind: the calculation, and our rules for which values count, were refined after results on those cases had been seen, though nothing was fitted to them. Formation energies were checked only for 8 interstitial 3d metals in Si, and were 0.43 eV (16%) from measured ones on average, and mostly too low.", "formation_energies": "They are VASP's, all lowered by 0.01 eV, which is our DFT code's difference from it on single points at a charge of 0, each with its own elements. That is because VASP's PAW files here are lighter."}, "values": {"host_band_gap_in_HSE06_eV": 2.27, "stable_charges": [1, 0, -1, -2, -3], "transition_levels": [{"charges": "+1/0", "above_valence_band_eV": 1.02, "below_conduction_band_eV": 1.24}, {"charges": "0/-1", "above_valence_band_eV": 1.23, "below_conduction_band_eV": 1.04}, {"charges": "-1/-2", "above_valence_band_eV": 1.98, "below_conduction_band_eV": 0.29}, {"charges": "-2/-3", "above_valence_band_eV": 2.21, "below_conduction_band_eV": 0.05}], "formation_energy_with_fermi_level_at_valence_band_top_eV": {"+3": 2.33, "+2": 2.55, "+1": 1.91, "0": 2.93, "-1": 4.16, "-2": 6.13, "-3": 8.35}, "formation_energy_with_fermi_level_in_mid_gap_eV": 2.93, "growth_for_these_energies": {"favours_the_defect": "most", "chemical_potentials_from_elements_at_0_K_eV": {"B": -0.23, "Se": -0.5}, "in_equilibrium_with": ["elemental Ge", "solid GeAs from the Materials Project", "solid B₆As from the Materials Project"]}, "unpaired_electrons": {"+1": 0, "0": 1, "-1": 0, "-2": 1, "-3": 0}, "capture_of_a_carrier": {"charge_before": -1, "captures": "hole", "zero_phonon_line_eV": 1.23, "relaxation_energy_eV": 0.19, "mean_phonon_energy_meV": 23, "huang_rhys_factor": 8.3, "classical_barrier_to_nonradiative_capture_eV": 1.39, "emission_peak_if_radiative_eV": 1.03, "emission_width_at_300_K_eV": 0.24}}, "bader_charges": {"method": "Bader's partition of r²SCAN+rVV10's density in our DFT code, on VASP's structures and spins, in units of e. They are usually much smaller than formal charges.", "by_the_cell's_charge": {"+1": {"guest": -0.05, "atom_that_it_replaces": -0.55, "nearest_neighbours": [{"element": "Ge", "count": 2, "mean_charge": 0.53, "in_the_perfect_crystal": 0.71}, {"element": "As", "count": 1, "mean_charge": -0.14, "in_the_perfect_crystal": -0.15}, {"element": "Se", "count": 1, "mean_charge": -0.49, "in_the_perfect_crystal": -0.56}]}, "0": {"guest": -0.07, "atom_that_it_replaces": -0.55, "nearest_neighbours": [{"element": "Ge", "count": 2, "mean_charge": 0.52, "in_the_perfect_crystal": 0.71}, {"element": "As", "count": 1, "mean_charge": -0.16, "in_the_perfect_crystal": -0.15}, {"element": "Se", "count": 1, "mean_charge": -0.52, "in_the_perfect_crystal": -0.56}]}, "−1": {"guest": -0.11, "atom_that_it_replaces": -0.55, "nearest_neighbours": [{"element": "Ge", "count": 2, "mean_charge": 0.51, "in_the_perfect_crystal": 0.71}, {"element": "As", "count": 1, "mean_charge": -0.14, "in_the_perfect_crystal": -0.15}, {"element": "Se", "count": 1, "mean_charge": -0.54, "in_the_perfect_crystal": -0.56}]}, "−2": {"guest": -0.29, "atom_that_it_replaces": -0.55, "nearest_neighbours": [{"element": "Ge", "count": 2, "mean_charge": 0.53, "in_the_perfect_crystal": 0.71}, {"element": "As", "count": 1, "mean_charge": -0.21, "in_the_perfect_crystal": -0.15}]}, "−3": {"guest": -0.08, "atom_that_it_replaces": -0.55, "nearest_neighbours": [{"element": "Ge", "count": 2, "mean_charge": 0.51, "in_the_perfect_crystal": 0.71}, {"element": "As", "count": 1, "mean_charge": -0.17, "in_the_perfect_crystal": -0.15}, {"element": "Se", "count": 1, "mean_charge": -0.55, "in_the_perfect_crystal": -0.55}]}}}, "second_code": {"method": "Our DFT code repeated the stable states in r²SCAN+rVV10 as single points on VASP's structures and spins, with its own PAW files and its own energies of the elements. It then searched each for a lower electronic state, with the spin free and the atoms held. The structures, the band edges, any change in a larger supercell and any hydrogen-like estimate are taken from the first calculation, so those aren't checked.", "levels_above_valence_band": {"(+1/0)": {"VASP_eV": 1.02, "dft_eV": 1.04, "difference_as_percent_of_the_gap": 0.6}, "(0/−1)": {"VASP_eV": 1.23, "dft_eV": 1.23, "difference_as_percent_of_the_gap": 0.4}, "(−1/−2)": {"VASP_eV": 1.98, "dft_eV": 1.99, "difference_as_percent_of_the_gap": 0.5}, "(−2/−3)": {"VASP_eV": 2.21, "dft_eV": 2.22, "difference_as_percent_of_the_gap": 0.1}}, "formation_energy_from_the_elements_in_mid_gap": {"VASP_eV": 3.22, "dft_eV": 3.21, "difference_as_percent": -0.4}, "search_by_charge": {"+1": "It found no state more than 0.05 eV lower.", "0": "It found no state more than 0.05 eV lower.", "−1": "It found no state more than 0.05 eV lower.", "−2": "It found no state more than 0.05 eV lower.", "−3": "It found no state more than 0.05 eV lower."}}}, "HSE06": {"method": {"name": "HSE06 supercell at one k-point, with the atoms relaxed from where r²SCAN+rVV10 left them after a search in PBEsol, and corrected for its size, with r²SCAN+rVV10's changes of energy in a larger supercell of 96 atoms", "program": "Our DFT code, after the semilocal runs in VASP 6.6.1, with our own scripts for the search, the relaxations and the size correction", "known_error": "As it's run here, against 18 measured levels of s and p elements on a site (13 in Si or Ge), this method was 0.08 eV off on average, or 9% of the gap (36% at worst), and mostly too high, where guessing mid-gap is 32% off. That passed our mark. The tests of the method as it's run here weren't blind: the calculation, and our rules for which values count, were refined after results on those cases had been seen, though nothing was fitted to them."}, "values": {"host_band_gap_eV": 2.29, "stable_charges": [1, 0, -1, -3], "further_charges_may_be_stable": true, "transition_levels": [{"charges": "+1/0", "above_valence_band_eV": 1.19, "below_conduction_band_eV": 1.1}, {"charges": "0/-1", "above_valence_band_eV": 1.28, "below_conduction_band_eV": 1.01}, {"charges": "-1/-3", "above_valence_band_eV": 2.18, "below_conduction_band_eV": 0.11}], "capture_of_a_carrier": {"charge_before": 0, "captures": "hole", "zero_phonon_line_eV": 1.19, "relaxation_energy_eV": 1.02, "mean_phonon_energy_meV": null, "huang_rhys_factor": null, "classical_barrier_to_nonradiative_capture_eV": 0.01, "emission_peak_if_radiative_eV": null, "emission_width_at_300_K_eV": null}}}, "DD-RSH-CAM": {"method": {"name": "DD-RSH-CAM supercell at one k-point, with the atoms relaxed from where r²SCAN+rVV10 left them after a search in PBEsol, and corrected for its size, with r²SCAN+rVV10's changes of energy in a larger supercell of 96 atoms", "program": "Our DFT code, after the semilocal runs in VASP 6.6.1, with our own scripts for the search, the relaxations and the size correction", "known_error": "As it's run here, against 16 measured levels of s and p elements on a site (13 in Si or Ge), this method was 0.10 eV off on average, or 10% of the gap (42% at worst), and mostly too high, where guessing mid-gap is 31% off. That passed our mark. It gave no value for 2 more. The tests of the method as it's run here weren't blind: the calculation, and our rules for which values count, were refined after results on those cases had been seen, though nothing was fitted to them."}, "values": {"host_band_gap_eV": 2.46, "stable_charges": [1, 0, -1, -3], "further_charges_may_be_stable": true, "transition_levels": [{"charges": "+1/0", "above_valence_band_eV": 1.25, "below_conduction_band_eV": 1.22}, {"charges": "0/-1", "above_valence_band_eV": 1.34, "below_conduction_band_eV": 1.13}, {"charges": "-1/-3", "above_valence_band_eV": 2.25, "below_conduction_band_eV": 0.21}], "capture_of_a_carrier": {"charge_before": 0, "captures": "hole", "zero_phonon_line_eV": 1.25, "relaxation_energy_eV": 1.0, "mean_phonon_energy_meV": null, "huang_rhys_factor": null, "classical_barrier_to_nonradiative_capture_eV": 0.02, "emission_peak_if_radiative_eV": null, "emission_width_at_300_K_eV": null}}}}, "agreement": "The functionals r²SCAN+rVV10, HSE06 and DD-RSH-CAM agree that this defect can turn positive (a donor level) or negative (an acceptor level), but not on its charges: in r²SCAN+rVV10 it is stable at a charge of +1, 0, −1, −2 and −3; in HSE06 and DD-RSH-CAM at +1, 0, −1 and −3. A level counts here however deep it is, and needn't dope the crystal. Further charges may be stable in HSE06 and DD-RSH-CAM. Of the levels that can be compared, (+1/0) differs most: r²SCAN+rVV10, HSE06 and DD-RSH-CAM put it 45%, 52% and 51% of the way up their gaps, and differ by 7% of the gap. These results aren't independent: the hybrids start from r²SCAN+rVV10's structures and spins, or from each other's, and try no other charge, and r²SCAN+rVV10 takes HSE06's band edges.", "formation_energy_from_the_elements_in_mid_gap": {"about": "The guest comes from its element at 0 K, and any atom that it replaces returns to its own, so no compound limits their chemical potentials. The Fermi level is in the middle of HSE06's gap, and each method has its own lowest charge there. The elements have r²SCAN's structures and magnetic orders in each method, but for weak moments and moves worth under 0.05 eV, and any change that r²SCAN found in a larger supercell is added in each. Unless it's noted otherwise, the r²SCAN and rev-vdW-DF2 values are VASP's, shifted by our DFT code's difference from it on single points in r²SCAN. The HSE06 value comes from the same code and supercells as its levels, with no dispersion forces. The rev-vdW-DF2 value comes from single points in VASP on r²SCAN's structures and spins, at each charge within 0.5 eV of the lowest in r²SCAN. HSE06's and rev-vdW-DF2's formation energies haven't been checked against measurements. The charge in mid-gap is 0 in r²SCAN+rVV10, +1 in HSE06, +1 in rev-vdW-DF2.", "r²SCAN+rVV10": {"program": "VASP, shifted towards our DFT code", "charge": 0, "energy_eV": 3.21}, "HSE06": {"program": "our DFT code", "charge": 1, "energy_eV": 3.05, "by_charge_with_fermi_level_at_valence_band_top_eV": {"+1": 1.91, "0": 3.09, "−1": 4.37, "−3": 8.72}}, "rev-vdW-DF2": {"program": "VASP, shifted towards our DFT code", "charge": 1, "energy_eV": 2.98}, "agreement": {"on_the_sign": "they agree", "spread_eV": 0.23, "spread_as_percent_of_the_mean_size": 7}}, "explaining_quantities": {"about": "These are for the first supercell, and the charges that came out stable, except those whose energy is only an estimate. Each functional relaxes from the last one's structure, and stops once it's predicted to gain under 8 meV more (16 in r²SCAN, after its first step), so distances may be a few hundredths of an Å off its own minimum, or still the last one's. One k-point can split bonds that should be equal, by as much as 6% for a soft centre in a narrow gap, and so a splitting of that size doesn't show a real distortion. A guest's move off its site may be false too. Orbitals are Kohn–Sham ones at the supercell's one k-point, which misses the band edges, and count from that functional's own valence-band top with no correction for the cell's charge, so they aren't transition levels. The nearest atoms needn't all be bonded.", "host_band_edges_on_r²SCAN+rVV10's_structure_with_the_mean_potentials_aligned": {"r²SCAN+rVV10": {"valence_band_top_eV": 0.0, "conduction_band_bottom_eV": 1.8}, "HSE06": {"valence_band_top_eV": -0.23, "conduction_band_bottom_eV": 2.04}}, "host_static_permittivity_in_r²SCAN_principal_values": [7.4, 12.0, 12.9], "r²SCAN+rVV10": {"moments_and_shares": "within VASP's atomic spheres", "nearest_atoms_of_the_replaced_atom_Å": {"Ge": [2.36, 2.39]}, "by_charge": {"+1": {"nearest_atoms_Å": {"Ge": [2.04, 2.07], "As": [2.11], "Se": [2.18]}, "guest_off_its_site_Å": 1.41, "largest_move_of_a_host_atom_Å": 1.02, "the_cell's_moment_μB": 0, "highest_filled_orbital": {"eV": -0.02, "percent_on_the_guest": 2}, "lowest_empty_orbital": {"eV": 1.54, "percent_on_the_guest": 2}}, "0": {"nearest_atoms_Å": {"Ge": [2.04, 2.07], "As": [2.12], "Se": [2.19]}, "guest_off_its_site_Å": 1.52, "largest_move_of_a_host_atom_Å": 0.98, "the_cell's_moment_μB": 1, "moment_on_the_guest_μB": 0.02, "highest_filled_orbital": {"eV": 0.11, "percent_on_the_guest": 3}, "lowest_empty_orbital": {"eV": 1.09, "percent_on_the_guest": 3}}, "-1": {"nearest_atoms_Å": {"Ge": [2.04, 2.07], "As": [2.11], "Se": [2.19]}, "guest_off_its_site_Å": 1.55, "largest_move_of_a_host_atom_Å": 1.05, "the_cell's_moment_μB": 0, "highest_filled_orbital": {"eV": 0.74, "percent_on_the_guest": 4}, "lowest_empty_orbital": {"eV": 1.88, "percent_on_the_guest": 0}}, "-2": {"nearest_atoms_Å": {"Ge": [2.02, 2.03], "As": [2.05]}, "guest_off_its_site_Å": 0.97, "largest_move_of_a_host_atom_Å": 1.11, "the_cell's_moment_μB": 1, "moment_on_the_guest_μB": 0.29, "highest_filled_orbital": {"eV": 1.04, "percent_on_the_guest": 34}, "lowest_empty_orbital": {"eV": 1.86, "percent_on_the_guest": 3}}, "-3": {"nearest_atoms_Å": {"Ge": [2.11, 2.12], "Se": [2.12], "As": [2.16]}, "guest_off_its_site_Å": 0.8, "largest_move_of_a_host_atom_Å": 1.67, "the_cell's_moment_μB": 0, "highest_filled_orbital": {"eV": 0.72, "percent_on_the_guest": 5}, "lowest_empty_orbital": {"eV": 1.69, "percent_on_the_guest": 1}}}}, "HSE06": {"moments_and_shares": "Hirshfeld's and Voronoi's, in our DFT code", "nearest_atoms_of_the_replaced_atom_Å": {"Ge": [2.36, 2.38]}, "by_charge": {"+1": {"nearest_atoms_Å": {"Ge": [2.03, 2.06], "As": [2.09], "Se": [2.17]}, "guest_off_its_site_Å": 1.41, "largest_move_of_a_host_atom_Å": 1.04, "the_cell's_moment_μB": 0, "highest_filled_orbital": {"eV": -0.04, "percent_on_the_guest": 2}, "lowest_empty_orbital": {"eV": 2.12, "percent_on_the_guest": 1}}, "0": {"nearest_atoms_Å": {"Ge": [2.03, 2.07], "As": [2.1], "Se": [2.17]}, "guest_off_its_site_Å": 1.5, "largest_move_of_a_host_atom_Å": 1.0, "the_cell's_moment_μB": 1, "moment_on_the_guest_μB": 0.02, "highest_filled_orbital": {"eV": 0.1, "percent_on_the_guest": 3}, "lowest_empty_orbital": {"eV": 1.59, "percent_on_the_guest": 2}}, "-1": {"nearest_atoms_Å": {"Ge": [2.03, 2.07], "As": [2.1], "Se": [2.17]}, "guest_off_its_site_Å": 1.54, "largest_move_of_a_host_atom_Å": 1.06, "the_cell's_moment_μB": 0, "highest_filled_orbital": {"eV": 0.78, "percent_on_the_guest": 3}, "lowest_empty_orbital": {"eV": 2.38, "percent_on_the_guest": 0}}, "-3": {"nearest_atoms_Å": {"Se": [2.11], "Ge": [2.11, 2.12], "As": [2.14]}, "guest_off_its_site_Å": 0.8, "largest_move_of_a_host_atom_Å": 1.7, "the_cell's_moment_μB": 0, "highest_filled_orbital": {"eV": 0.77, "percent_on_the_guest": 5}, "lowest_empty_orbital": {"eV": 2.21, "percent_on_the_guest": 2}}}}, "DD-RSH-CAM": {"moments_and_shares": "Hirshfeld's and Voronoi's, in our DFT code", "nearest_atoms_of_the_replaced_atom_Å": {"Ge": [2.36, 2.38]}, "by_charge": {"+1": {"nearest_atoms_Å": {"Ge": [2.03, 2.07], "As": [2.1], "Se": [2.17]}, "guest_off_its_site_Å": 1.41, "largest_move_of_a_host_atom_Å": 1.03, "the_cell's_moment_μB": 0, "highest_filled_orbital": {"eV": -0.05, "percent_on_the_guest": 3}, "lowest_empty_orbital": {"eV": 2.26, "percent_on_the_guest": 1}}, "0": {"nearest_atoms_Å": {"Ge": [2.04, 2.07], "As": [2.11], "Se": [2.17]}, "guest_off_its_site_Å": 1.5, "largest_move_of_a_host_atom_Å": 1.0, "the_cell's_moment_μB": 1, "moment_on_the_guest_μB": 0.02, "highest_filled_orbital": {"eV": 0.09, "percent_on_the_guest": 4}, "lowest_empty_orbital": {"eV": 1.7, "percent_on_the_guest": 2}}, "-1": {"nearest_atoms_Å": {"Ge": [2.04, 2.07], "As": [2.1], "Se": [2.18]}, "guest_off_its_site_Å": 1.54, "largest_move_of_a_host_atom_Å": 1.05, "the_cell's_moment_μB": 0, "highest_filled_orbital": {"eV": 0.77, "percent_on_the_guest": 3}, "lowest_empty_orbital": {"eV": 2.53, "percent_on_the_guest": 1}}, "-3": {"nearest_atoms_Å": {"Se": [2.1], "Ge": [2.12, 2.13], "As": [2.14]}, "guest_off_its_site_Å": 0.8, "largest_move_of_a_host_atom_Å": 1.7, "the_cell's_moment_μB": 0, "highest_filled_orbital": {"eV": 0.76, "percent_on_the_guest": 5}, "lowest_empty_orbital": {"eV": 2.38, "percent_on_the_guest": 2}}}}}, "structure": {"host": {"relaxed_in": "r²SCAN+rVV10", "relaxed_by": "our DFT code", "cell": {"a": 5.086, "b": 10.189, "c": 11.909}, "sites": [["Ge", "4c", 0.25, 0, 0.2344], ["Ge", "4d", 0.7054, 0.25, 0.25], ["As", "8e", 0.0785, 0.5855, 0.8689], ["Se", "8e", 0.0714, 0.6565, 0.3899]], "starting_structure": "a measured one from the Crystallography Open Database"}, "defect_in_r²SCAN+rVV10": {"supercell_vectors_Å": [[10.172, 0.0, 0.0], [0.0, 10.189, 0.0], [0.0, 0.0, 11.909]], "the_16_nearest_atoms_from_the_guest_by_charge_Å": {"+1": [["Ge", -2.03, 0.19, 0.03], ["Ge", 0.5, -1.94, -0.51], ["As", 1.43, 1.19, 0.99], ["Se", -0.52, 1.04, -1.84], ["Ge", 0.32, 2.82, -0.43], ["Ge", 3.1, 0.27, -0.59], ["As", 2.2, -1.38, -2.21], ["As", -3.01, -1.29, -1.7], ["As", -1.28, -3.04, -1.84], ["Se", 1.35, -3.43, 1.14], ["As", -3.16, 2.05, 1.11], ["As", -1.33, 3.77, 1.13], ["Se", 2.01, -0.61, 3.83], ["As", -0.48, 2.04, 4.0], ["Se", 4.49, -0.68, 1.11], ["Se", -3.1, -0.61, 3.75]], "0": [["Ge", -2.03, 0.23, 0.0], ["Ge", 0.51, -1.95, -0.48], ["As", 1.45, 1.21, 0.98], ["Se", -0.5, 1.04, -1.86], ["Ge", 0.34, 2.83, -0.46], ["Ge", 3.15, 0.24, -0.54], ["As", 2.31, -1.49, -2.1], ["As", -3.02, -1.31, -1.67], ["As", -1.26, -3.04, -1.82], ["Se", 1.3, -3.43, 1.2], ["As", -3.13, 2.07, 1.16], ["As", -1.29, 3.76, 1.13], ["Se", 2.0, -0.62, 3.91], ["As", -0.48, 2.02, 4.11], ["Se", 4.51, -0.65, 1.22], ["Se", 1.3, 4.4, -1.92]], "-1": [["Ge", -2.02, 0.25, -0.03], ["Ge", 0.52, -1.94, -0.49], ["As", 1.43, 1.18, 1.02], ["Se", -0.46, 1.09, -1.85], ["Ge", 0.38, 2.84, -0.4], ["Ge", 3.19, 0.26, -0.47], ["As", 2.4, -1.5, -2.02], ["As", -3.01, -1.3, -1.71], ["As", -1.24, -3.04, -1.83], ["Se", 1.27, -3.38, 1.26], ["As", -3.08, 2.07, 1.2], ["As", -1.26, 3.77, 1.17], ["Se", 2.01, -0.61, 3.98], ["As", -0.45, 2.05, 4.18], ["Se", 4.57, -0.61, 1.28], ["Se", 1.33, 4.45, -1.83]], "-2": [["Ge", 0.57, -1.8, -0.72], ["Ge", -1.7, 0.6, -0.92], ["As", 1.41, 1.41, 0.46], ["Ge", 0.4, 3.06, -1.08], ["Ge", 3.2, 0.49, -0.96], ["Se", -0.79, 1.92, -2.75], ["As", 2.35, -1.3, -2.4], ["As", -2.92, 2.18, 0.57], ["Se", 1.43, -3.37, 0.85], ["As", -1.08, -2.86, -2.24], ["As", -2.83, -1.11, -2.29], ["Se", 2.05, -0.4, 3.42], ["As", -1.18, 3.98, 0.62], ["As", -0.39, 2.26, 3.65], ["Se", -2.93, -0.37, 3.4], ["Se", 4.66, -0.33, 0.76]], "-3": [["Ge", -1.78, 0.58, -0.98], ["Se", 0.59, -0.75, 1.89], ["Ge", 0.45, -1.7, -1.18], ["As", 1.4, 1.65, -0.01], ["Ge", 3.05, 0.57, -1.47], ["Ge", 0.24, 3.09, -1.59], ["Se", -0.89, 1.61, -3.01], ["Se", 1.21, -3.51, 0.19], ["As", 2.15, -1.2, -2.91], ["As", -3.09, 2.34, 0.17], ["As", -0.72, 2.36, 3.06], ["As", -1.31, -2.67, -2.69], ["As", -3.04, -0.94, -2.54], ["Ge", 0.35, 0.36, 4.05], ["As", -1.32, 4.09, 0.09], ["Se", -3.23, -0.43, 2.88]]}}}, "notes": {"on all the methods": ["Charges from +3 to −3 were calculated, in a supercell of 48 atoms whose images lie 10.2 Å apart. There, at one mean-value k-point, away from Γ, VASP relaxed 144 defect structures with PBEsol, and then, with r²SCAN+rVV10, the best at each charge that the defect held. A relaxation stops, often at its first step in the second functional, once it is predicted to gain under 4 meV more in the first or 8 meV in the second (16 after its first step), and that gain is counted. One that runs out of steps may have up to 50 meV left. The size correction (after Kumagai and Oba) uses a static permittivity of 7.4 to 12.9 by axis. Of the structures in PBEsol, 84 began from random distortions, at charges of +3, +2, +1, 0, −1, −2 and −3, and 24 of these came to no usable end. Where PBEsol left other forms near the best there, the lowest few were relaxed in r²SCAN+rVV10 too. Last, 13 in PBEsol began from the best structure of a nearby charge, which led to a lower state at a charge of +1. That stage, with its finds carried to nearby charges, lowered the first supercell's own state by 0.62 eV at +1, 0.40 eV at −2 and 0.25 eV at −3. Since the first supercell's size can decide between close structures, two more of them, at charges of −2 and −3, were relaxed in r²SCAN+rVV10 in a larger one too. So were two that came of relaxing a winner's structure at a nearby charge in the first supercell, at charges of −1 and −2. For the charge −2 such a structure lies 0.17 eV (8% of HSE06's gap) below the earlier choice there, and 0.09 eV above it in the first supercell. It takes that one's place in both cells. For the charge −3 such a structure lies 0.17 eV (8% of HSE06's gap) below the earlier choice there, and 0.25 eV above it in the first supercell. It takes that one's place in both cells. A structure that was replaced didn't go on to the hybrids, in which it could be the lower.", "Only the nearest neighbours are listed, so longer bonds may be left out.", "Every value leaves out spin–orbit coupling, which in r²SCAN+rVV10 narrows the host's gap by 0.02 eV (1%).", "The host was relaxed with its symmetry kept. On a coarser k-mesh that both codes took, VASP's gap with the supercell's PAW files differs from our DFT code's in HSE06 by −0.019 eV (−0.8%), and in DD-RSH-CAM by −0.036 eV (−1.5%).", "DD-RSH-CAM's share of exact exchange comes from the electronic permittivity in r²SCAN, and wasn't made self-consistent. Fitted to the screening in the random-phase approximation on r²SCAN's bands, its inverse range is 1.19 Å⁻¹.", "The search can still miss a lower structure. In 91 settled defects of a random sample, twelve further random starting structures at each charge that they held lowered the least energy at some Fermi level by over 0.1 eV in 11, in r²SCAN's first supercell. The median of those falls was 0.4 eV (17% of the gap), and the largest 1.9 eV. Counting unstable charges too, 27 of 424 states fell by over 0.1 eV. This record's values include no such further random structures.", "At a charge of −2 and −3, the search's last stage replaced its earlier state, for a gain of under 0.5 eV. That earlier state could still be the lower in a larger supercell or a hybrid.", "To scale any error here, 0.1 eV is 4.4% of this crystal's gap in HSE06. The tests and other runs of ours that the methods' notes cite mostly used earlier builds of the programs."], "on r²SCAN+rVV10": ["Aligned by the mean electrostatic potential, HSE06's valence-band top lies 0.23 eV below r²SCAN+rVV10's, and its conduction-band bottom 0.24 eV above r²SCAN+rVV10's, whose gap is 1.80 eV with the supercell's settings. Unless it is said below, a deep level stays put while those edges move, so its depth changes by that edge's shift.", "With r²SCAN+rVV10, VASP also relaxed the states that are stable or nearly so in a larger supercell, of 96 atoms whose images lie 14.4 Å apart, and corrected them likewise. That changed their energies by +0.32 eV at +3, +0.14 eV at +2, −0.13 eV at +1, −0.05 eV at 0, 0.00 eV at −1, +0.01 eV at −2 and +0.38 eV at −3. The results include those changes, while the structures and the relaxation that follows a capture are the first cell's. Any other charge takes the change of the nearest one that was repeated, or of that one's earlier structure where the larger cell chose another. Counting from the valence-band top, and with the structures that the larger cell chose, the first cell alone gave (+3/+1) at 0.01 eV; (+1/0) at 0.95 eV; (0/−1) at 1.17 eV; (−1/−3) at 1.90 eV. A still larger cell might move (−2/−3) by up to as much again, either way.", "At a charge of −3, it has 2 Ge at 2.12 Å, 1 Se at 2.12 Å and 1 As at 2.16 Å, where Se had 2 Ge at 2.37 Å, and lies 0.8 Å off the site, and one Se atom has moved 1.7 Å towards the defect's site. At a charge of −2, with one unpaired electron and 58% of the atoms' spin on one B, it has 2 Ge at 2.02 Å and 1 As at 2.05 Å, where Se had 2 Ge at 2.37 Å, and lies 1.0 Å off the site, and one As atom has moved 1.1 Å towards the defect's site. At a charge of −1, it has 2 Ge at 2.04 to 2.07 Å, 1 As at 2.11 Å and 1 Se at 2.19 Å, where Se had 2 Ge at 2.37 Å, and lies 1.5 Å off the site, and one As atom has moved 1.1 Å towards the defect's site. At a charge of 0, with one unpaired electron and 61% of the atoms' spin on one As, it has 2 Ge at 2.04 to 2.07 Å, 1 As at 2.12 Å and 1 Se at 2.19 Å, where Se had 2 Ge at 2.37 Å, and lies 1.5 Å off the site, and one As atom has moved 1.0 Å towards the defect's site. At a charge of +1, it has 2 Ge at 2.04 to 2.07 Å, 1 As at 2.11 Å and 1 Se at 2.18 Å, where Se had 2 Ge at 2.37 Å, and lies 1.4 Å off the site, and 2 As atoms have moved 0.8 to 1.0 Å off their sites.", "At a charge of +3 it or the atoms near it can rearrange, but the best such structure that was found misses being stable by 0.42 eV where it comes nearest: it has 3 Se at 2.07 to 2.13 Å and 1 Ge at 2.19 Å, where Se had 2 Ge at 2.37 Å (of which 1 Ge is now 5.36 Å away), and lies 2.5 Å off the site, and one Ge atom has moved 0.8 Å towards the defect's site.", "At a charge of −1 the defect can capture a hole from the valence-band top, which frees 1.23 eV. The atoms then move, by 5.1 amu^½ Å in mass-weighted distance, and give 0.19 eV to phonons, so the emission peaks at 1.03 eV. Of that relaxation, 0.02 eV is the correction for the cell's size, mostly for the ions' polarisation beyond it. The motion and its forces are only those within the cell. By the forces that set off that motion, the phonons' mean energy is 23 meV, and so the Huang–Rhys factor is 8.3. That makes the band 0.16 eV wide at half its height in the cold, and 0.24 eV at 300 K. The two states' parabolas cross 1.4 eV up, which is the classical barrier to capture without light. Any error in HSE06's gap passes into these energies. Stiff modes rule the phonons' mean energy, so the Huang–Rhys factor is a lower bound. In our tests of an earlier version of this method in GaN, emission peaks were 0.15 to 0.9 eV too low, or 4 to 26% of its gap.", "At a charge of +3 and +1 at least one starting structure didn't settle, or moved atoms too far out for this cell, and is left out. That near the conduction-band bottom, and at so high a charge, (−1/−2) and (−2/−3) may not lie in the gap at all, given the error of the correction for the cell's size.", "The level (−2/−3) lies inside r²SCAN's own conduction band, and would leave the gap if it moved with that edge to HSE06's. The charges 0 and −2 are stable by 0.12 eV at most, which is within this method's error, so they may not all be stable.", "The chemical potentials rest on energies at 0 K in r²SCAN+rVV10, by our DFT code, of the elements, the host and any competing phases, each relaxed within its symmetry and searched for lower magnetic states in small cells. Those phases were picked from lists of known and predicted crystals by earlier calculations and learned potentials' estimates, so one may have been missed. Unmeasured cells that seem to be only the host with a little of the guest weren't counted."], "on HSE06": ["Our DFT code then relaxed the perfect cell and seven of the defect's structures in HSE06, on the same lattice but without dispersion forces. The perfect cell's atoms moved by up to 0.03 Å, which gained 0.04 eV, and the defect's structures were given the same moves beforehand. The valence-band top and the gap of 2.29 eV are HSE06's by our DFT code for the crystal's own cell, whose atoms were relaxed likewise, but on a k-mesh and with its symmetry kept. That widened the gap by 0.02 eV.", "At each structure's end our DFT code searched for a lower electronic state, with the net spin free. The atoms were held in that search, so it can miss a state that is lower only once they have moved. For the states that count it found none more than 0.03 eV lower.", "With r²SCAN+rVV10, VASP also relaxed the states that are stable or nearly so in a larger supercell, of 96 atoms whose images lie 14.4 Å apart, and corrected them likewise. That changed their energies by +0.32 eV at +3, +0.14 eV at +2, −0.13 eV at +1, −0.05 eV at 0, 0.00 eV at −1, +0.01 eV at −2 and +0.38 eV at −3. HSE06 wasn't run in that cell, and its energies at those charges are given the same changes. A still larger cell might move a level by up to as much again, either way. Any other charge takes the change of the nearest one that was repeated, or of that one's earlier structure where the larger cell chose another.", "As the Fermi level rises through the gap, the defect's charge goes from +1 to 0, then −1, then −3. (+1/0) lies 1.19 eV above the valence-band top and 1.10 eV below the conduction-band bottom. (0/−1) lies 1.28 eV above the valence-band top and 1.01 eV below the conduction-band bottom. (−1/−3) lies 2.18 eV above the valence-band top and 0.11 eV below the conduction-band bottom. It takes more than one electron at once, but there the charge −2 lies 0.06 eV higher, so near that a negative U isn't shown.", "Counting from the valence-band top, the study from r²SCAN+rVV10's energies, in HSE06's gap of 2.27 eV on r²SCAN's structure, has (+1/0) at 1.03 eV; (0/−1) at 1.23 eV; (−1/−2) at 1.98 eV; (−2/−3) at 2.21 eV.", "At a charge of −3, it has 2 Ge at 2.12 Å, 1 Se at 2.11 Å and 1 As at 2.14 Å, where Se had 2 Ge at 2.36 Å, and lies 0.8 Å off the site, and one Se atom has moved 1.7 Å towards the defect's site. At a charge of −1, it has 2 Ge at 2.03 to 2.07 Å, 1 As at 2.10 Å and 1 Se at 2.17 Å, where Se had 2 Ge at 2.36 Å, and lies 1.5 Å off the site, and one As atom has moved 1.1 Å towards the defect's site. At a charge of 0, with one unpaired electron and 64% of the atoms' spin on one As, it has 2 Ge at 2.03 to 2.07 Å, 1 As at 2.10 Å and 1 Se at 2.17 Å, where Se had 2 Ge at 2.36 Å, and lies 1.5 Å off the site, and one As atom has moved 1.0 Å towards the defect's site. At a charge of +1, it has 2 Ge at 2.03 to 2.06 Å, 1 As at 2.09 Å and 1 Se at 2.17 Å, where Se had 2 Ge at 2.36 Å, and lies 1.4 Å off the site, and 2 As atoms have moved 0.8 to 1.0 Å off their sites.", "At a charge of +3 it can rearrange, but the best such structure that was found misses being stable by 0.42 eV where it comes nearest: it has 3 Se at 2.06 to 2.12 Å and 1 Ge at 2.16 Å, where Se had 2 Ge at 2.36 Å (of which 1 Ge is now 5.39 Å away), and lies 2.5 Å off the site, and one Ge atom has moved 0.8 Å towards the defect's site.", "The defect's own relaxation in HSE06 gained 0.05 eV at +3, 0.05 eV at +2, 0.04 eV at +1, 0.02 eV at 0, 0.02 eV at −1, 0.02 eV at −2 and 0.03 eV at −3.", "At a charge of 0 the defect can capture a hole from the valence-band top, which frees 1.19 eV. The atoms then move, by 8.6 amu^½ Å in mass-weighted distance, and give 1.02 eV to phonons, so the emission peaks at 0.16 eV. The two states' parabolas cross 0.01 eV up, which is the classical barrier to capture without light. Any error in HSE06's gap passes into these energies. With the atoms held, the captured hole's level lies near its band as the supercell's own run has that, which needn't be at the edge from which these energies count. So it may be mixed with that band's states, which would weaken the forces, and the phonons' energy, the Huang–Rhys factor and any emission's width aren't settled. By these energies so much of what the capture frees goes to phonons that it would hardly give light, so its peak is only for information. This hybrid's light, as it's calculated here, wasn't checked against measurement.", "At a charge of +3 and +1 at least one starting structure didn't settle, or moved atoms too far out for this cell, and is left out. That near the conduction-band bottom, and at so high a charge, (−1/−3) may not lie in the gap at all, given the error of the correction for the cell's size.", "The charge 0 is stable by only 0.05 eV, which is within this method's error, so it may not be stable at all."], "on DD-RSH-CAM": ["Our DFT code then relaxed the perfect cell and seven of the defect's structures in DD-RSH-CAM, on the same lattice but without dispersion forces. The perfect cell's atoms moved by up to 0.03 Å, which gained 0.03 eV, and the defect's structures were given the same moves beforehand. The valence-band top and the gap of 2.46 eV are DD-RSH-CAM's by our DFT code for the crystal's own cell, whose atoms were relaxed likewise, but on a k-mesh and with its symmetry kept. That widened the gap by 0.01 eV. DD-RSH-CAM's share of exact exchange falls from 100% at short range to 12% at long range, which is the inverse of the crystal's electronic permittivity, and is half way between at 0.4 Å.", "At each structure's end our DFT code searched for a lower electronic state, with the net spin free. The atoms were held in that search, so it can miss a state that is lower only once they have moved. For the states that count it found none more than 0.03 eV lower.", "With r²SCAN+rVV10, VASP also relaxed the states that are stable or nearly so in a larger supercell, of 96 atoms whose images lie 14.4 Å apart, and corrected them likewise. That changed their energies by +0.32 eV at +3, +0.14 eV at +2, −0.13 eV at +1, −0.05 eV at 0, 0.00 eV at −1, +0.01 eV at −2 and +0.38 eV at −3. DD-RSH-CAM wasn't run in that cell, and its energies at those charges are given the same changes. A still larger cell might move a level by up to as much again, either way. Any other charge takes the change of the nearest one that was repeated, or of that one's earlier structure where the larger cell chose another.", "As the Fermi level rises through the gap, the defect's charge goes from +1 to 0, then −1, then −3. (+1/0) lies 1.25 eV above the valence-band top and 1.22 eV below the conduction-band bottom. (0/−1) lies 1.34 eV above the valence-band top and 1.13 eV below the conduction-band bottom. (−1/−3) lies 2.25 eV above the valence-band top and 0.21 eV below the conduction-band bottom. It takes more than one electron at once, but there the charge −2 lies 0.03 eV higher, so near that a negative U isn't shown.", "Counting from the valence-band top, the study from r²SCAN+rVV10's energies, in HSE06's gap of 2.3 eV, has (+1/0) at 1.03 eV; (0/−1) at 1.23 eV; (−1/−2) at 1.98 eV; (−2/−3) at 2.21 eV. That puts (+1/0) 1.24 eV, (0/−1) 1.04 eV, (−1/−2) 0.29 eV and (−2/−3) 0.05 eV below HSE06's conduction-band bottom.", "At a charge of −3, it has 1 Se at 2.10 Å, 2 Ge at 2.12 Å and 1 As at 2.14 Å, where Se had 2 Ge at 2.36 Å, and lies 0.8 Å off the site, and one Se atom has moved 1.7 Å towards the defect's site. At a charge of −1, it has 2 Ge at 2.04 to 2.07 Å, 1 As at 2.10 Å and 1 Se at 2.18 Å, where Se had 2 Ge at 2.36 Å, and lies 1.5 Å off the site, and one As atom has moved 1.1 Å towards the defect's site. At a charge of 0, with one unpaired electron and 64% of the atoms' spin on one As, it has 2 Ge at 2.04 to 2.07 Å, 1 As at 2.11 Å and 1 Se at 2.17 Å, where Se had 2 Ge at 2.36 Å, and lies 1.5 Å off the site, and one As atom has moved 1.0 Å towards the defect's site. At a charge of +1, it has 2 Ge at 2.03 to 2.07 Å, 1 As at 2.10 Å and 1 Se at 2.17 Å, where Se had 2 Ge at 2.36 Å, and lies 1.4 Å off the site, and 2 As atoms have moved 0.8 to 1.0 Å off their sites.", "At a charge of +3 it can rearrange, but the best such structure that was found misses being stable by 0.25 eV where it comes nearest: it has 3 Se at 2.06 to 2.12 Å and 1 Ge at 2.17 Å, where Se had 2 Ge at 2.36 Å (of which 1 Ge is now 5.39 Å away), and lies 2.5 Å off the site, and one Ge atom has moved 0.8 Å towards the defect's site.", "The defect's own relaxation in DD-RSH-CAM gained 0.04 eV at +3, 0.05 eV at +2, 0.04 eV at +1, 0.02 eV at 0, 0.02 eV at −1, 0.02 eV at −2 and 0.03 eV at −3.", "At a charge of 0 the defect can capture a hole from the valence-band top, which frees 1.25 eV. The atoms then move, by 8.7 amu^½ Å in mass-weighted distance, and give 1.00 eV to phonons, so the emission peaks at 0.25 eV. The two states' parabolas cross 0.02 eV up, which is the classical barrier to capture without light. Any error in DD-RSH-CAM's gap passes into these energies. With the atoms held, the captured hole's level lies near its band as the supercell's own run has that, which needn't be at the edge from which these energies count. So it may be mixed with that band's states, which would weaken the forces, and the phonons' energy, the Huang–Rhys factor and any emission's width aren't settled. By these energies so much of what the capture frees goes to phonons that it would hardly give light, so its peak is only for information. This hybrid's light, as it's calculated here, wasn't checked against measurement.", "At a charge of +3 and +1 at least one starting structure didn't settle, or moved atoms too far out for this cell, and is left out. That near the conduction-band bottom, and at so high a charge, (−1/−3) may not lie in the gap at all, given the error of the correction for the cell's size.", "The charge 0 is stable by only 0.05 eV, which is within this method's error, so it may not be stable at all."]}, "run_times": ["HSE06 single point, with a search for lower states, in our DFT code, 2 runs (48 atoms): 114 to 322 s each on 8 vCPUs (AMD EPYC, Intel Xeon).", "HSE06 relaxation, with a search for lower states, in our DFT code, 8 runs (48 atoms): 158 to 1,629 s each on 8 vCPUs (AMD EPYC, Intel Xeon).", "HSE06 band edges of the host in our DFT code (24 atoms): 22 s on 16 vCPUs (AMD EPYC).", "HSE06 relaxation of the host's own cell in our DFT code (24 atoms): 262 s on 8 vCPUs (Intel Xeon).", "HSE06 band edges of the host in our DFT code (24 atoms): 145 s on 8 vCPUs (Intel Xeon).", "DD-RSH-CAM single point, with a search for lower states, in our DFT code, 2 runs (48 atoms): 232 to 551 s each on 8 vCPUs (Intel Xeon).", "DD-RSH-CAM relaxation, with a search for lower states, in our DFT code, 8 runs (48 atoms): 242 to 1,542 s each on 8 vCPUs (AMD EPYC, Intel Xeon).", "DD-RSH-CAM band edges of the host in our DFT code (24 atoms): 45 s on 16 vCPUs (AMD EPYC).", "DD-RSH-CAM relaxation of the host's own cell in our DFT code (24 atoms): 362 s on 8 vCPUs (Intel Xeon).", "DD-RSH-CAM band edges of the host in our DFT code (24 atoms): 157 s on 8 vCPUs (Intel Xeon).", "HSE06 single point of a reference in our DFT code, 2 runs (3 to 12 atoms): 17 to 18 s each on 8 vCPUs (AMD EPYC).", "r²SCAN+rVV10 single point, with a search for lower states, in our DFT code, 6 runs (48 atoms): 39 to 185 s each on 8 vCPUs (AMD EPYC, Intel Xeon).", "r²SCAN+rVV10 single point of a reference in our DFT code, 2 runs (3 to 12 atoms): 3 s each on 8 vCPUs (AMD EPYC)."]}